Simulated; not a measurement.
{"molecule": "Co(SiCl3)(CO)4", "what": "The cross section and rate for the ionisation of tetracarbonyl(trichlorosilyl)cobalt by electrons, with its polarisability, in the gas", "formula": "C4Cl3CoO4Si", "ligands": {"SiCl3": "trichlorosilyl", "CO": "carbonyl"}, "about": "Each species is calculated as one molecule in vacuum, in its lowest form found. Molecules are chosen to fill series, and some have never been made.", "series": ["The ions of Co(CO)4X, in the gas", "The ions of Co(SiCl3)(CO)ₙ, in the gas"], "method": {"structure": "The lowest form found of the neutral, a singlet, from starts that the learned potential OrbMol-v2 proposed. It was relaxed in ωB97X-D3(BJ), in PySCF.", "cross_section": "The binary-encounter-Bethe (BEB) model of Kim and Rudd (Phys. Rev. A 50, 3954), a formula with no fitted constant, on the binding and kinetic energies of Hartree–Fock orbitals from PySCF 2.15.1. Those are in def2-TZVP. The level with the largest share (92%) of the orbital that ωB97X-D3(BJ)'s ion lacks is moved to ωB97M-V's vertical ionisation energy, as is any that lies above that, and the others keep Hartree–Fock's energies, which are often too deep. The rates depend strongly on those levels, so they're rougher than the peak. It's the total over all the ions that a collision gives, but leaves out excitation followed by autoionisation. Orbitals of like energies are listed together. Atoms beyond Ne have that basis uncontracted, and SBKJC core potentials, after Huo and Kim (Chem. Phys. Lett. 319, 576). Ionisation from those cores is left out.", "on_G₀W₀'s_levels": "The same sum, on ωB97X-D3(BJ)'s orbitals in that basis, with their binding energies from PySCF's G₀W₀ (density-fitted, by analytic continuation), and with no level moved. Each estimates a band of the photoelectron spectrum, without spin–orbit coupling, though beyond about 20 eV a real band often breaks up into satellites. Levels that DFT puts deeper than 40 eV only keep DFT's energies, and are marked so. A level's make-up is Löwdin's, in the free atoms' orbitals.", "dipole_and_polarisability": "ωB97M-V without its VV10 term, in PySCF, with all electrons in x2c-TZVPPall and diffuse functions. The polarisability is the electronic part alone, from the dipole in small static fields."}, "checks_against_measurements": ["On 1 measured peak cross section of a transition metal's compound, BEB on Hartree–Fock's levels is off by 0.30 Å² (2.0%), but that is too few to judge. BEB on G₀W₀'s levels is off by 9.7%.", "The rates, and the cross sections away from the peak, aren't checked.", "On 23 measured first photoelectron bands of transition metals' compounds (mostly closed shells), G₀W₀ is off by a mean of 0.25 eV (2.6%) and at most 0.7 eV, which passes the limit of 5% that was set beforehand. Their deeper levels aren't checked.", "On 16 measured polarisabilities (of hydrides, halides, three metallocenes and OsO4), ωB97M-V is off by a mean of 0.31 Å³ (3.6%), which passes the limit of 6% that was set beforehand, as do its trends. It had no case like this one, so this counts as unchecked."], "doubts": ["Some of these results are doubtful; see the notes after them."], "vertical_ionisation_energy_eV": {"ωB97M-V": 8.84, "PBE0-D3(BJ)": 8.96, "r²SCAN-D4": 9.24, "B2GP-PLYP-D3(BJ)": 10.43}, "Hartree–Fock_orbitals_[binding_eV,kinetic_eV,electrons]": [[10.2, 44.4, 2], [11.5, 133.1, 4, "moved to the ionisation energy"], [12.1, 25.0, 2], [12.5, 33.6, 4], [13.3, 25.4, 4], [14.1, 25.9, 2], [14.9, 103.3, 4], [15.3, 100.2, 4], [17.9, 36.1, 2], [17.9, 56.3, 4], [18.2, 55.9, 8], [18.6, 73.1, 4], [19.2, 35.5, 2], [19.2, 57.3, 4], [20.6, 52.4, 2], [22.8, 70.1, 6], [23.9, 56.9, 2], [29.6, 14.8, 4], [30.8, 12.4, 2], [41.9, 77.8, 6], [42.7, 78.0, 2], [81.8, 114.9, 6], [124.9, 60.6, 2], [310.7, 436.2, 8], [563.1, 794.4, 8]], "BEB_cross_section_Å²": {"10 eV": 0.14, "12 eV": 0.578, "15 eV": 2.2, "20 eV": 6.0, "30 eV": 13.2, "50 eV": 20.4, "70 eV": 22.7, "100 eV": 23.2, "200 eV": 19.8, "500 eV": 12.4, "1000 eV": 7.72}, "its_peak": {"eV": 90, "Å²": 23.2}, "BEB_rate_coefficient_for_Maxwellian_electrons_m³_per_s": {"kT = 2 eV": {"value": 3.9e-16, "with_the_methods'_highest_and_lowest_ionisation_energies": [2.7e-16, 3.9e-16]}, "kT = 3 eV": {"value": 3.2e-15, "with_the_methods'_highest_and_lowest_ionisation_energies": [2.6e-15, 3.2e-15]}, "kT = 5 eV": {"value": 2.3e-14, "with_the_methods'_highest_and_lowest_ionisation_energies": [2e-14, 2.3e-14]}, "kT = 10 eV": {"value": 1.3e-13, "with_the_methods'_highest_and_lowest_ionisation_energies": [1.3e-13, 1.3e-13]}}, "on_G₀W₀'s_levels": {"G₀W₀_levels_[binding_eV,kinetic_eV,electrons,make-up]": [[9.1, 137.5, 4, "56% Co 3d"], [10.3, 64.1, 2, "43% Cl 3p, 22% Co 3d"], [11.0, 117.5, 4, "50% Co 3d, 36% Cl 3p"], [11.2, 74.4, 4, "68% Cl 3p, 27% Co 3d"], [11.6, 25.4, 2, "100% Cl 3p"], [12.6, 32.9, 4, "90% Cl 3p"], [13.3, 33.5, 2, "61% Cl 3p"], [14.3, 28.1, 4, "73% Cl 3p"], [15.6, 75.0, 2, "32% O 2p, 21% Co 3d"], [15.8, 66.1, 4, "41% O 2p, 23% C 2p"], [16.3, 48.4, 2, "34% O 2p, 20% C 2p"], [16.3, 61.9, 4, "52% O 2p, 27% C 2p"], [16.5, 53.9, 6, "63% O 2p, 31% C 2p"], [17.0, 54.9, 4, "59% O 2p, 34% C 2p"], [17.3, 44.6, 2, "34% O 2p, 24% C 2p"], [18.0, 44.6, 2, "35% O 2p"], [19.5, 70.7, 6, "50% O 2p, 22% C 2s"], [20.3, 48.0, 2, "29% C 2s, 20% C 2p"], [25.1, 15.0, 4, "85% Cl 3s"], [26.2, 12.2, 2, "73% Cl 3s"], [35.5, 79.0, 8, "57% O 2s"], [70.1, 114.5, 6, "99% Co 3p", "DFT's"], [108.2, 60.3, 2, "95% Co 3s", "DFT's"], [283.9, 435.4, 8, "99% C 1s", "DFT's"], [526.0, 793.7, 8, "100% O 1s", "DFT's"]], "BEB_cross_section_Å²": {"10 eV": 0.104, "12 eV": 0.676, "15 eV": 2.72, "20 eV": 7.64, "30 eV": 16.1, "50 eV": 24.0, "70 eV": 26.4, "100 eV": 26.7, "200 eV": 22.6, "500 eV": 14.1, "1000 eV": 8.74}, "its_peak": {"eV": 88, "Å²": 26.9}, "BEB_rate_coefficient_for_Maxwellian_electrons_m³_per_s": {"kT = 2 eV": 4.5e-16, "kT = 3 eV": 3.9e-15, "kT = 5 eV": 2.8e-14, "kT = 10 eV": 1.6e-13}, "agreement": "Its first level, at 9.05 eV, is 2% above ωB97M-V's vertical ionisation energy without its spin–orbit shift. Its peak is 16% above that on Hartree–Fock's levels, and its rate at kT = 3 eV is 22% above theirs."}, "in_ωB97M-V": {"dipole_moment_D": 2.98, "mean_polarisability_Å³": 22.1}, "atoms_in_ωB97X-D3(BJ)_Å": "Co 0.000 0.000 0.000; Cl 1.410 1.937 2.648; Si 0.119 0.411 2.196; Cl 0.762 -1.209 3.273; Cl -1.687 0.943 3.003; C 1.764 -0.330 0.153; O 2.879 -0.543 0.227; C -1.173 -1.277 0.489; O -1.916 -2.088 0.776; C -0.095 -0.334 -1.783; O -0.153 -0.542 -2.897; C -0.563 1.708 -0.104; O -0.920 2.784 -0.190", "notes_on_the_results": {"doubts": ["The double hybrid lies 1.19 eV outside the other functionals' range for the vertical ionisation energy. Either side may be wrong, as where one determinant describes a species badly."]}, "run_times": ["ωB97X-D3(BJ) relaxations of a neutral species, with its vibrations, and its single points in four functionals and with spin–orbit coupling, and its ions at that structure, its Hartree–Fock orbitals and its dipole in small fields, in PySCF (13 atoms): 2,043 s on 16 vCPUs (AMD EPYC).", "ωB97X-D3(BJ) single points of a neutral and its cation, with the neutral's Hartree–Fock orbitals and G0W0 levels, in PySCF (13 atoms): 559 s on 16 vCPUs (Intel Xeon)."]}